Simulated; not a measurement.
{"material": "BiTeBr on BiOBr", "family": "stacked monolayers of unlike semiconductors", "design": {"first": "BiOBr", "second": "BiTeBr"}, "what": "The band offsets of one monolayer on another. The barrier for an electron is the second sheet's conduction edge less the first's, and for a hole the first's valence edge less the second's. Where a sheet's two faces are of different elements, the one named last faces the other sheet. A polar sheet's free structure may be given either way up. No sheet's stability was tested. Structures are Cartesian, in Å.", "method": "The programs are VASP 6.6.1 (our patched build r9) and our DFT code, both without spin polarisation. Each free sheet is relaxed in r²SCAN+rVV10 in VASP, within its structure type, after a rough relaxation in PBEsol. Its band edges against the vacuum are from HSE06 in VASP, plus a shift by spin–orbit coupling. Its r²SCAN edges, which are given for comparison, are also VASP's, without the coupling. For BiOBr, the spin–orbit shift is the difference between HSE06's bands with and without the coupling, in our DFT code. That sheet's bands are then interpolated onto a finer k-mesh, with the help of r²SCAN's bands with the coupling, also from our DFT code. For BiTeBr, the spin–orbit shift is the difference between HSE06's bands with and without the coupling, in our DFT code. That sheet's bands are then interpolated onto a finer k-mesh, with the help of r²SCAN's bands with the coupling, also from our DFT code. The rise in the vacuum level across BiTeBr is from HSE06 in VASP, plus what the coupling adds to it in our DFT code's HSE06. A slightly strained common cell gives the spacing, the binding and the dipole that joining makes, which is added to the offsets. The stack is relaxed in r²SCAN+rVV10 in VASP, with no dipole correction, and then in our DFT code, with a dipole correction, to forces of 0.03 eV/Å. Its binding and dipole are from single points in r²SCAN+rVV10 in our DFT code, with a dipole correction and without spin–orbit coupling. The common cell stands for a twisted or incommensurate stack, on which the spacing and binding depend. The sheets' mixing of states and screening of each other are left out, as are excitons, and an alloy is one ordered cell. The check against measurements used only VASP, with spin–orbit shifts from r²SCAN, so the steps in our DFT code are untested against measurement.", "check_against_measurements": {"summary": "No barrier for electrons was scored against a measurement in this family. Five between dichalcogenides of Mo, W or Pt were missed by 0.07 eV on average (Baranowski 2017, Li 2021, Catanzaro 2023, Zhao 2024, Zhang 2025). The one that was found for another sheet, from MoS₂ into BN, is converted from two measurements for holes that disagree (Xing 2020, Huberich 2026), and the calculation is 1.3 eV under their mean. The barrier for holes failed its check, mostly through doubtful measurements that it missed by up to 2.8 eV, as from WSe₂ into SnS₂ (Zribi 2019). It was 0.4 to 0.5 eV too small into BN from three dichalcogenides (Ulstrup 2019, Sushko 2020, Magorrian 2022), and 0.4 too large from MoSe₂ into PbI₂ (Xiao 2020). From WS₂ into GaS it is 0.97 eV, against 0.58 for stoichiometric GaS and 0.92 for a sulphur-poor film (Lu 2021). The least change below is a guess from those misses. No binding energy was checked.", "properties": {"barrier for electrons": {"bar": "unchecked", "least_change_taken_as_resolved": "0.6 eV"}}, "failed": {"barrier for holes": "an error in a change of 1.12 eV, against a bar of 0.35 and 1.07 for predicting no change, mostly through three doubtful measurements among nine"}}, "first": {"name": "BiOBr", "formula": "BiOBr", "structure_type": "square, like PbFCl", "edges_against_the_facing_vacuum_eV": {"r2SCAN": {"valence": -7.564, "conduction": -4.671}, "HSE06": {"valence": -7.965, "conduction": -4.554}, "HSE06_with_spin_orbit_shift": {"valence": -7.894, "conduction": -4.886}}, "edges_in_this_cell's_zone": ["0.43 Å⁻¹ from Γ", "Γ"], "gap_eV": 3.008, "least_direct_gap_eV": 3.494, "vacuum_rise_from_far_to_facing_side_eV": 0.0, "before_relaxing": {"symbols": ["Br", "Bi", "O", "O", "Bi", "Br"], "cell": [[3.876, 0.0, 0.0], [0.0, 3.876, 0.0], [0.0, 0.0, 19.5568]], "positions": [[0.0, 1.938, 7.0], [1.938, 0.0, 8.57], [0.0, 0.0, 9.7784], [1.938, 1.938, 9.7784], [0.0, 1.938, 10.9868], [1.938, 0.0, 12.5568]]}, "relaxed": {"symbols": ["Br", "Bi", "O", "O", "Bi", "Br"], "cell": [[3.898325, 0.0, 0.0], [0.0, 3.898325, 0.0], [0.0, 0.0, 19.696938]], "positions": [[0.0, 1.949162, 7.0], [1.949162, 0.0, 8.593389], [0.0, 0.0, 9.848469], [1.949162, 1.949162, 9.848469], [0.0, 1.949162, 11.103549], [1.949162, 0.0, 12.696938]]}}, "second": {"name": "BiTeBr", "formula": "BiTeBr", "structure_type": "octahedra, like CdI₂", "edges_against_the_facing_vacuum_eV": {"r2SCAN": {"valence": -6.791, "conduction": -4.794}, "HSE06": {"valence": -7.059, "conduction": -4.787}, "HSE06_with_spin_orbit_shift": {"valence": -6.918, "conduction": -5.692}}, "edges_in_this_cell's_zone": ["0.24 Å⁻¹ from Γ", "Γ"], "gap_eV": 1.226, "least_direct_gap_eV": 1.325, "vacuum_rise_from_far_to_facing_side_eV": 1.069, "before_relaxing": {"symbols": ["Br", "Bi", "Te"], "cell": [[4.0326, 0.0, 0.0], [-2.0163, 3.492334, 0.0], [0.0, 0.0, 17.483081]], "positions": [[0.0, 2.328223, 7.0], [0.0, 0.0, 8.591157], [2.0163, 1.164111, 10.483081]]}, "relaxed": {"symbols": ["Br", "Bi", "Te"], "cell": [[4.280194, 0.0, 0.0], [-2.140097, 3.706757, 0.0], [0.0, 0.0, 17.579722]], "positions": [[-0.0, 2.471171, 7.0], [-0.0, 0.0, 8.828595], [2.140097, 1.235586, 10.579722]]}}, "alignment": "type I, with both carriers lowest in BiTeBr", "barriers_from_first_into_second_eV": {"electron": -0.792, "hole": -0.991}, "stack": {"principal_strains": [[0.0032, -0.0243], [0.0262, -0.0032]], "spacing_A": 3.351, "rigid_binding_meV_per_A2": 10.0, "rise_of_second_sheet_by_the_dipole_eV": 0.015, "before_relaxing": {"symbols": ["Br", "Bi", "O", "O", "Bi", "Br", "Br", "Bi", "O", "O", "Bi", "Br", "Br", "Bi", "O", "O", "Bi", "Br", "Br", "Bi", "O", "O", "Bi", "Br", "Br", "Bi", "O", "O", "Bi", "Br", "Br", "Bi", "O", "O", "Bi", "Br", "Br", "Bi", "O", "O", "Bi", "Br", "Br", "Bi", "O", "O", "Bi", "Br", "Br", "Bi", "O", "O", "Bi", "Br", "Br", "Bi", "O", "O", "Bi", "Br", "Br", "Bi", "O", "O", "Bi", "Br", "Br", "Bi", "O", "O", "Bi", "Br", "Br", "Bi", "Te", "Br", "Bi", "Te", "Br", "Bi", "Te", "Br", "Bi", "Te", "Br", "Bi", "Te", "Br", "Bi", "Te", "Br", "Bi", "Te", "Br", "Bi", "Te", "Br", "Bi", "Te", "Br", "Bi", "Te", "Br", "Bi", "Te"], "cell": [[11.511144, 0.0, 0.0], [0.397877, 15.507985, 0.0], [0.0, 0.0, 26.62466]], "positions": [[2.216931, 11.630989, 7.0], [0.248673, 9.692491, 8.593389], [0.298408, 11.630989, 9.848469], [2.167197, 9.692491, 9.848469], [2.216931, 11.630989, 11.103549], [0.248673, 9.692491, 12.696938], [6.053979, 11.630989, 7.0], [4.085721, 9.692491, 8.593389], [4.135456, 11.630989, 9.848469], [6.004245, 9.692491, 9.848469], [6.053979, 11.630989, 11.103549], [4.085721, 9.692491, 12.696938], [9.891027, 11.630989, 7.0], [7.922769, 9.692491, 8.593389], [7.972504, 11.630989, 9.848469], [9.841293, 9.692491, 9.848469], [9.891027, 11.630989, 11.103549], [7.922769, 9.692491, 12.696938], [2.117462, 7.753993, 7.0], [0.149204, 5.815495, 8.593389], [0.198938, 7.753993, 9.848469], [2.067727, 5.815495, 9.848469], [2.117462, 7.753993, 11.103549], [0.149204, 5.815495, 12.696938], [5.95451, 7.753993, 7.0], [3.986252, 5.815495, 8.593389], [4.035986, 7.753993, 9.848469], [5.904775, 5.815495, 9.848469], [5.95451, 7.753993, 11.103549], [3.986252, 5.815495, 12.696938], [9.791558, 7.753993, 7.0], [7.8233, 5.815495, 8.593389], [7.873034, 7.753993, 9.848469], [9.741823, 5.815495, 9.848469], [9.791558, 7.753993, 11.103549], [7.8233, 5.815495, 12.696938], [2.017993, 3.876996, 7.0], [0.049735, 1.938499, 8.593389], [0.099469, 3.876996, 9.848469], [1.968258, 1.938499, 9.848469], [2.017993, 3.876996, 11.103549], [0.049735, 1.938499, 12.696938], [5.855041, 3.876996, 7.0], [3.886783, 1.938499, 8.593389], [3.936517, 3.876996, 9.848469], [5.805306, 1.938499, 9.848469], [5.855041, 3.876996, 11.103549], [3.886783, 1.938499, 12.696938], [9.692089, 3.876996, 7.0], [7.723831, 1.938499, 8.593389], [7.773565, 3.876996, 9.848469], [9.642354, 1.938499, 9.848469], [9.692089, 3.876996, 11.103549], [7.723831, 1.938499, 12.696938], [1.918523, 0.0, 7.0], [0.348142, 13.569488, 8.593389], [0.0, 0.0, 9.848469], [2.266666, 13.569488, 9.848469], [1.918523, 0.0, 11.103549], [0.348142, 13.569488, 12.696938], [5.755571, 0.0, 7.0], [4.18519, 13.569488, 8.593389], [3.837048, 0.0, 9.848469], [6.103714, 13.569488, 9.848469], [5.755571, 0.0, 11.103549], [4.18519, 13.569488, 12.696938], [9.592619, 0.0, 7.0], [8.022238, 13.569488, 8.593389], [7.674096, 0.0, 9.848469], [9.940762, 13.569488, 9.848469], [9.592619, 0.0, 11.103549], [8.022238, 13.569488, 12.696938], [8.249347, 10.508657, 16.044938], [9.007277, 12.858352, 17.873533], [6.553462, 12.388412, 19.62466], [9.187303, 6.279207, 16.044938], [9.945232, 8.628901, 17.873533], [7.491418, 8.158962, 19.62466], [10.125259, 2.049756, 16.044938], [10.883188, 4.399451, 17.873533], [8.429373, 3.929511, 19.62466], [4.099647, 11.918474, 16.044938], [4.857577, 14.268168, 17.873533], [2.403762, 13.798229, 19.62466], [5.037603, 7.689023, 16.044938], [5.795533, 10.038718, 17.873533], [3.341718, 9.568779, 19.62466], [5.975559, 3.459573, 16.044938], [6.733488, 5.809267, 17.873533], [4.279674, 5.339328, 19.62466], [7.311392, 14.738108, 16.044938], [7.671444, 1.579817, 17.873533], [5.217629, 1.109878, 19.62466], [0.887903, 9.09884, 16.044938], [1.645833, 11.448535, 17.873533], [10.703162, 10.978595, 19.62466], [1.825859, 4.86939, 16.044938], [2.583788, 7.219084, 17.873533], [11.641118, 6.749145, 19.62466], [2.763815, 0.639939, 16.044938], [3.521744, 2.989634, 17.873533], [1.067929, 2.519694, 19.62466], [11.461091, 13.328291, 16.044938], [0.31, 0.17, 17.873533], [9.765206, 15.208046, 19.62466]]}, "relaxed": {"symbols": ["Br", "Bi", "O", "O", "Bi", "Br", "Br", "Bi", "O", "O", "Bi", "Br", "Br", "Bi", "O", "O", "Bi", "Br", "Br", "Bi", "O", "O", "Bi", "Br", "Br", "Bi", "O", "O", "Bi", "Br", "Br", "Bi", "O", "O", "Bi", "Br", "Br", "Bi", "O", "O", "Bi", "Br", "Br", "Bi", "O", "O", "Bi", "Br", "Br", "Bi", "O", "O", "Bi", "Br", "Br", "Bi", "O", "O", "Bi", "Br", "Br", "Bi", "O", "O", "Bi", "Br", "Br", "Bi", "O", "O", "Bi", "Br", "Br", "Bi", "Te", "Br", "Bi", "Te", "Br", "Bi", "Te", "Br", "Bi", "Te", "Br", "Bi", "Te", "Br", "Bi", "Te", "Br", "Bi", "Te", "Br", "Bi", "Te", "Br", "Bi", "Te", "Br", "Bi", "Te", "Br", "Bi", "Te"], "cell": [[11.511144, 0.0, 0.0], [0.397877, 15.507985, 0.0], [0.0, 0.0, 26.715904]], "positions": [[2.236141, 11.6262, 7.027053], [11.775587, 9.683758, 8.638068], [0.318388, 11.626394, 9.891755], [2.183782, 9.685174, 9.915073], [2.236029, 11.624883, 11.167164], [11.754813, 9.707823, 12.754686], [6.068758, 11.624476, 7.026288], [4.100862, 9.682769, 8.64047], [4.15418, 11.625734, 9.898144], [6.014707, 9.683226, 9.915793], [6.068831, 11.62422, 11.171452], [4.08917, 9.691542, 12.803736], [9.906372, 11.624657, 7.028175], [7.933655, 9.681538, 8.638905], [7.983292, 11.621949, 9.894314], [9.853835, 9.682694, 9.90512], [9.90617, 11.624668, 11.161308], [7.926145, 9.662906, 12.76162], [2.13169, 7.742545, 7.031508], [0.164614, 5.805686, 8.650529], [11.725468, 7.7472, 9.904237], [2.081929, 5.80894, 9.927795], [2.133295, 7.747591, 11.178303], [0.146559, 5.824157, 12.803967], [5.965619, 7.740327, 7.031361], [4.001213, 5.804579, 8.652992], [4.045862, 7.746104, 9.907132], [5.916267, 5.805123, 9.925635], [5.966262, 7.747062, 11.182604], [3.994709, 5.8077, 12.809357], [9.805146, 7.740596, 7.032708], [7.834419, 5.804833, 8.651959], [7.882083, 7.74345, 9.903266], [9.755231, 5.804681, 9.923601], [9.804966, 7.747368, 11.172912], [7.812909, 5.800025, 12.787663], [2.034362, 3.871165, 7.036971], [0.069926, 1.934906, 8.651844], [11.626367, 3.871283, 9.91643], [1.989345, 1.936845, 9.924462], [2.035488, 3.870983, 11.192038], [0.093587, 1.930635, 12.789013], [5.871297, 3.869295, 7.036624], [3.906506, 1.935889, 8.654108], [3.95244, 3.871018, 9.917485], [5.824826, 1.932362, 9.929567], [5.86993, 3.870209, 11.196426], [3.916494, 1.943128, 12.801906], [9.708361, 3.869355, 7.037532], [7.739564, 1.935227, 8.652693], [7.790487, 3.868454, 9.917329], [9.660164, 1.933614, 9.926364], [9.707789, 3.870186, 11.186192], [7.75005, 1.918162, 12.816219], [1.939991, 0.001177, 7.032634], [11.879833, 13.567292, 8.638932], [0.020518, -0.003798, 9.904318], [2.289943, 13.567012, 9.911453], [1.939588, -0.005968, 11.180686], [11.894259, 13.570993, 12.748568], [5.7757, -0.001037, 7.031752], [4.205223, 13.567757, 8.641457], [3.86225, -0.003479, 9.908034], [6.122102, 13.564347, 9.919763], [5.773875, -0.00662, 11.184205], [4.213084, 13.578226, 12.798749], [9.610491, -0.000598, 7.033136], [8.038133, 13.565673, 8.640183], [7.69243, -0.006833, 9.908099], [9.958186, 13.565689, 9.90809], [9.610014, -0.006637, 11.175286], [8.058965, 13.534754, 12.782722], [8.247762, 10.552986, 16.225267], [8.949625, 12.884316, 18.046224], [6.453204, 12.429354, 19.718517], [9.23932, 6.357495, 16.112218], [9.920263, 8.661796, 17.987282], [7.438415, 8.15693, 19.649746], [10.078706, 2.01305, 16.120384], [10.865082, 4.426197, 17.8676], [8.399491, 3.992706, 19.582155], [4.021333, 11.862686, 16.179489], [4.796197, 14.27684, 17.943417], [2.350414, 13.865645, 19.70394], [5.034907, 7.729297, 16.086484], [5.750674, 10.061761, 17.960504], [3.313749, 9.552776, 19.690969], [5.969167, 3.457115, 16.029144], [6.71676, 5.83645, 17.838234], [4.281446, 5.330003, 19.564703], [7.2583, 14.693594, 16.172487], [7.628036, 1.602016, 17.89154], [5.156164, 1.171475, 19.60952], [0.885322, 9.098007, 16.200702], [1.596614, 11.460996, 18.029689], [10.648469, 11.018391, 19.760753], [1.821945, 4.858032, 16.057029], [2.567712, 7.232645, 17.898034], [11.639109, 6.754388, 19.637708], [2.676074, 0.536573, 16.098034], [3.494726, 2.995085, 17.821006], [1.060414, 2.586064, 19.593047], [11.380792, 13.248913, 16.247203], [0.256576, 0.183288, 17.948583], [9.701326, 15.319209, 19.694194]]}}, "run_times": ["HSE06 bands of a free sheet in our DFT code, on 12×12 k-points, 2 runs (3 to 6 atoms): 24 to 75 s each on 16 vCPUs (Intel Xeon).", "HSE06 bands of a free sheet with spin–orbit coupling in our DFT code, on 12×12 k-points, 2 runs (3 to 6 atoms): 322 to 944 s each on 16 vCPUs (AMD EPYC, Intel Xeon).", "r²SCAN bands of a free sheet with spin–orbit coupling in our DFT code, on 24×24 k-points, 2 runs (3 to 6 atoms): 55 to 64 s each on 16 vCPUs (Intel Xeon).", "relaxation in r²SCAN+rVV10, in our DFT code (105 atoms): 138 s on 16 vCPUs (AMD EPYC).", "single point in r²SCAN+rVV10, in our DFT code, 3 runs (33 to 105 atoms): 24 to 50 s each on 16 vCPUs (AMD EPYC)."]}